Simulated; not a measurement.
{"formula": "GaTiSbO6", "space_group": "P4_2nm", "property": "Raman spectrum", "method": {"name": "harmonic modes at Γ, from force constants, Born charges and Raman tensors by perturbation theory in r²SCAN, with Placzek's formula for a powder's areas at 532 nm and 300 K, off resonance", "program": "The DFT code, with our own scripts for the modes, their symmetries and their areas", "known_error": "In our tests on 40 insulators, half of 110 measured Raman lines were met within 1.4%, and nine in ten within 7%; the line of largest area was the one that is measured strongest in 8 of 10 crystals (whose spectra we took from memory), and no efficiency was set against a measured one."}, "notes": ["Strongest means of largest area. Widths aren't calculated, and a narrow line may stand taller.", "Only a few kinds of bond are examined in naming a mode's motion, so it may also stretch others.", "Polar modes are given at their transverse frequencies, with only the Raman area that is scattered within about 15 cm⁻¹ of those. Their longitudinal and oblique waves scatter at other frequencies, and are left out of the lines, the total and the shares.", "Stability away from Γ wasn't calculated.", "The values leave out spin–orbit coupling.", "The remaining notes are on the crystal's structure and ground state.", "The gap in r²SCAN is typically 20 to 30% too narrow, by our tests."], "caution": "Some of these results are doubtful; see the notes after them.", "structure": {"cell": {"a": 4.601, "c": 9.058}, "sites": [["Ga", "2a", 0, 0, 0], ["Ti", "2a", 0, 0, 0.3315], ["Sb", "2a", 0, 0, 0.6673], ["O", "4c", 0.1945, 0.1945, 0.1687], ["O", "4c", 0.1947, 0.1947, 0.4989], ["O", "4c", 0.197, 0.197, 0.8333]], "relaxed_in": "r²SCAN", "starting_structure": "a calculated one from the Alexandria database"}, "values": {"lines_allowed_by_symmetry": 34, "strongest_line_cm-1": 637, "strongest_line_percent_of_area": 26, "strongest_line_efficiency_1e-9_per_cm_per_sr": 210, "total_efficiency_1e-9_per_cm_per_sr": 790, "lines": [{"frequency_cm-1": 106, "symmetry": "E", "area_percent_of_strongest": "<1", "kinetic_energy_and_motion": "Sb 50%, Ti 39%"}, {"frequency_cm-1": 135, "symmetry": "E", "area_percent_of_strongest": "<1", "kinetic_energy_and_motion": "Ga 70%, Sb 19%"}, {"frequency_cm-1": 143, "symmetry": "B1", "area_percent_of_strongest": 2, "kinetic_energy_and_motion": "O 100%"}, {"frequency_cm-1": 168, "symmetry": "B2", "area_percent_of_strongest": 2, "kinetic_energy_and_motion": "Sb 45%, Ga 35%"}, {"frequency_cm-1": 222, "symmetry": "E", "area_percent_of_strongest": 25, "kinetic_energy_and_motion": "Ga 73%, Sb 18%"}, {"frequency_cm-1": 257, "symmetry": "E", "area_percent_of_strongest": 2, "kinetic_energy_and_motion": "O 80%"}, {"frequency_cm-1": 270, "symmetry": "B2", "area_percent_of_strongest": 12, "kinetic_energy_and_motion": "Ga 41%, Sb 38%, O 17%"}, {"frequency_cm-1": 275, "symmetry": "E", "area_percent_of_strongest": "<1", "kinetic_energy_and_motion": "Ti 61%, O 34%"}, {"frequency_cm-1": 299, "symmetry": "A1", "area_percent_of_strongest": 7, "kinetic_energy_and_motion": "Ga 71%, Sb 25%"}, {"frequency_cm-1": 302, "symmetry": "E", "area_percent_of_strongest": 7, "kinetic_energy_and_motion": "O 64%, Ti 18%, Sb 17%"}, {"frequency_cm-1": 308, "symmetry": "E", "area_percent_of_strongest": 12, "kinetic_energy_and_motion": "O 82%"}, {"frequency_cm-1": 328, "symmetry": "B2", "area_percent_of_strongest": 1, "kinetic_energy_and_motion": "Ti 59%, O 27%"}, {"frequency_cm-1": 338, "symmetry": "E", "area_percent_of_strongest": 7, "kinetic_energy_and_motion": "Ti 37%, O 24%, Sb 22%"}, {"frequency_cm-1": 350, "symmetry": "A1", "area_percent_of_strongest": 3, "kinetic_energy_and_motion": "Ti 82%; stretches Ti–O"}, {"frequency_cm-1": 365, "symmetry": "B1", "area_percent_of_strongest": 6, "kinetic_energy_and_motion": "O 100%"}, {"frequency_cm-1": 388, "symmetry": "B1", "area_percent_of_strongest": "<1", "kinetic_energy_and_motion": "O 100%"}, {"frequency_cm-1": 389, "symmetry": "A1", "area_percent_of_strongest": 6, "kinetic_energy_and_motion": "O 61%, Sb 33%"}, {"frequency_cm-1": 427, "symmetry": "E", "area_percent_of_strongest": 56, "kinetic_energy_and_motion": "O 98%"}, {"frequency_cm-1": 461, "symmetry": "E", "area_percent_of_strongest": 1, "kinetic_energy_and_motion": "O 89%; stretches Ti–O"}, {"frequency_cm-1": 492, "symmetry": "E", "area_percent_of_strongest": 3, "kinetic_energy_and_motion": "O 96%; stretches Ti–O"}, {"frequency_cm-1": 526, "symmetry": "B2", "area_percent_of_strongest": "<1", "kinetic_energy_and_motion": "O 94%"}, {"frequency_cm-1": 548, "symmetry": "A1", "area_percent_of_strongest": 17, "kinetic_energy_and_motion": "O 97%"}, {"frequency_cm-1": 564, "symmetry": "E", "area_percent_of_strongest": 2, "kinetic_energy_and_motion": "O 99%; stretches Sb–O"}, {"frequency_cm-1": 571, "symmetry": "B2", "area_percent_of_strongest": "<1", "kinetic_energy_and_motion": "O 94%"}, {"frequency_cm-1": 588, "symmetry": "E", "area_percent_of_strongest": 1, "kinetic_energy_and_motion": "O 92%; stretches Sb–O"}, {"frequency_cm-1": 591, "symmetry": "A1", "area_percent_of_strongest": 7, "kinetic_energy_and_motion": "O 99%"}, {"frequency_cm-1": 605, "symmetry": "E", "area_percent_of_strongest": 10, "kinetic_energy_and_motion": "O 94%; stretches Sb–O"}, {"frequency_cm-1": 637, "symmetry": "A1", "area_percent_of_strongest": 100, "kinetic_energy_and_motion": "O 100%; stretches Sb–O and Ti–O"}, {"frequency_cm-1": 655, "symmetry": "B2", "area_percent_of_strongest": 26, "kinetic_energy_and_motion": "O 99%; stretches Ti–O and Sb–O"}, {"frequency_cm-1": 692, "symmetry": "B2", "area_percent_of_strongest": 8, "kinetic_energy_and_motion": "O 82%; stretches Ti–O and Sb–O"}, {"frequency_cm-1": 708, "symmetry": "A1", "area_percent_of_strongest": 44, "kinetic_energy_and_motion": "O 99%; stretches Sb–O"}, {"frequency_cm-1": 721, "symmetry": "B2", "area_percent_of_strongest": 6, "kinetic_energy_and_motion": "O 81%; stretches Sb–O and Ti–O"}, {"frequency_cm-1": 775, "symmetry": "A1", "area_percent_of_strongest": 2, "kinetic_energy_and_motion": "O 100%; stretches Ti–O and Sb–O"}, {"frequency_cm-1": 805, "symmetry": "B2", "area_percent_of_strongest": "<1", "kinetic_energy_and_motion": "O 97%; stretches Sb–O and Ti–O"}], "optical_modes_by_where_symmetry_allows_them": {"Raman": "3B1 + 9B2", "Raman and infrared": "8A1 + 14E", "neither Raman nor infrared": "3A2"}, "mean_electronic_permittivity": 4.92}, "ground_state": {"method": "r²SCAN", "program": "dft", "energy_above_hull_meV_per_atom": 12, "magnetic_order": "none"}, "notes_on_the_results": {"notes": ["In the vibration at 637 cm⁻¹, with the largest move of an atom taken as 0.1 Å, the first-order changes of length include −0.08 to +0.08 Å for Ti–O (1.94 to 1.98 Å long, and changing most at 1.94), −0.09 to +0.10 Å for Sb–O (1.98 to 1.99 Å long) and −0.08 to +0.03 Å for Ga–O (1.98 to 1.99 Å long).", "For the three strongest lines, the sites with at least 15% of the kinetic energy are: O3 (39%), O1 (35%) and O2 (27%) in the A1 line at 637 cm⁻¹; O3 (49%), O1 (29%) and O2 (20%) in the E line at 427 cm⁻¹; O2 (62%) and O1 (27%) in the A1 line at 708 cm⁻¹. An element's sites are numbered in the structure's order.", "With a least direct gap of only 2.12 eV in r²SCAN, the Raman strengths are rough, and in our test a gap of 1.2 eV gave ZnO the wrong strongest line. They grow fast as a gap narrows, so any error in the gap shows in them, and a laser of 2.33 eV that is near the real gap, or above it, gives other strengths, by resonance."]}, "run_times": {"this_property": ["r²SCAN DFPT Γ-point phonons, permittivity and Born charges with their ground state (18 atoms, 72 k-points, further k-points of its own for the field's response): 42 s on 16 vCPUs (AMD EPYC).", "r²SCAN DFPT Raman tensors and χ⁽²⁾ with their ground state (18 atoms, 75 k-points, further k-points of its own for the field's response): 75 s on 16 vCPUs (AMD EPYC).", "Together these used 31 vCPU-minutes."]}}